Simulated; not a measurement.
{"formula": "PbSeO4", "space_group": "I4_1/a", "property": "relaxed structure and formation energy", "method": {"name": "r²SCAN", "program": "dft", "known_error": "On oxides and halides in our tests, it missed measured formation enthalpies by 0.07 eV per atom and volumes by 1% on average. Its competing phases and elements may have used any of our builds. Put on one zero, their energies agreed within 0.13 meV per atom in nine of ten, but about one magnetic run in fifty ended in another state."}, "notes": ["A learned potential took the relaxation's first steps, and DFT finished it. No distortion of lower symmetry was looked for, except any that an order of spins or orbitals brings, so the crystal may be unstable against one.", "The values with spin–orbit coupling rest on a further run, with no atom moved. All the others leave it out. In our tests on four compounds of Pb, formation energies lay 0.12 eV per atom below measured enthalpies on average without the coupling, and 0.03 below with it.", "The hull is built from a list of measured and predicted phases of these elements, in the same method. Most of those were relaxed by a learned potential and then loosely by DFT, which in a few left the potential's cell as it was.", "Without spin–orbit coupling, which lowers free atoms of Tl, Pb, Bi and Po, the cohesive energy is too high.", "The formation energy is relative to fcc Pb, trigonal Se and O₂ molecules.", "The gap in r²SCAN is typically 20 to 30% too narrow, by our tests.", "With spin–orbit coupling a gap in r²SCAN is usually too narrow, so it needn't be nearer the real one than the gap without."], "caution": "Some of these results are doubtful; see the notes after them.", "structure": {"origin_choice": 2, "cell": {"a": 5.271, "c": 12.4}, "sites": [["Pb", "4a", 0, 0.25, 0.125], ["Se", "4b", 0, 0.25, 0.625], ["O", "16f", 0.1173, 0.0168, 0.6987]], "relaxed_in": "r²SCAN", "before_relaxation": {"source": "a calculated one from the Open Quantum Materials Database", "space_group": "I4_1/a", "origin_choice": 2, "cell": {"a": 5.309, "c": 12.131}, "sites": [["Pb", "4a", 0, 0.25, 0.125], ["Se", "4b", 0, 0.25, 0.625], ["O", "16f", 0.1236, 0.017, 0.701]]}}, "values": {"formation_energy_eV_per_atom": -1.032, "energy_above_hull_meV_per_atom": 11, "cohesive_energy_eV_per_atom": 3.82, "band_gap_eV": 3.52, "gap_is_direct": false, "least_direct_gap_eV": 3.73, "density_g_per_cm3": 6.75, "volume_Å3_per_atom": 14.36, "magnetic_order": "none", "formation_energy_with_spin_orbit_eV_per_atom": -0.967, "band_gap_with_spin_orbit_eV": 3.28, "least_direct_gap_with_spin_orbit_eV": 3.46, "dimensions_of_bonding": 3, "is_polar": false, "nearest_neighbours_Å": {"Se–O": 1.65, "Pb–O": 2.62}, "neighbours": {"Pb": "8 O (4 at 2.62 and 4 at 2.67 Å) [PbO₈ triangular dodecahedron]", "Se": "4 O at 1.65 Å [SeO₄ tetrahedron]", "O": "1 Se at 1.65 Å and 2 Pb at 2.62 and 2.67 Å"}, "lowest_mixture_of_other_formulas": [{"formula": "Pb2O(SeO4)", "space_group": "C2/m", "share_of_atoms": 0.444, "formation_energy_eV_per_atom": -1.119, "structure_is_by_analogy": true}, {"formula": "PbSe2O5", "space_group": "P2_1/c", "share_of_atoms": 0.444, "formation_energy_eV_per_atom": -0.983, "structure_is_from": "the Materials Project"}, {"formula": "O2", "space_group": "C2/m", "share_of_atoms": 0.111, "formation_energy_eV_per_atom": -0.028, "structure_is_from": "the Materials Project"}], "energy_above_that_mixture_meV_per_atom": -95}, "measured": ["Measured on PbSeO4 (P21/c): band gap 4.3 eV (powder, diffuse reflectance).", "Measured on PbSeO4 (P21/c): density 6.37 g/cm³ (293 K).", "Measured on PbSeO4 (P21/c): formation enthalpy -609.2 kJ/mol (298 K).", "Measured on PbSeO4 (P21/c): formation enthalpy -148 kcal/mol (single crystal, 298 K).", "Measured on PbSeO4 (Pnma): volume 14.37 Å³/atom (diffraction)."], "notes_on_the_results": {"notes": ["Through its 8 O, Pb shares edges with 4 Pb, and corners with 8 Se. Through its 4 O, Se shares corners with 8 Pb.", "The crystal lies 11 meV per atom above another structure of this formula, a measured one (COD 9014223) in space group P2_1/c. That structure has a formation energy of −1.043 eV per atom and 15.1 Å³ per atom, and is listed with 24 atoms in its primitive cell. On its own mesh of k-points, that structure's gap is 4.1 eV in r²SCAN.", "No moments survive from a start with parallel spins.", "The band gap is indirect, from a point near k = (0.4, 0, 0) to a point near k = (0.16, 0.4, 1). The least direct gap lies at a point near k = (0.51, 0.07, 0.02). Here k is in the reciprocal axes of the conventional cell."]}, "run_times": {"relaxation_and_ground_state": ["The learned potential PET-MAD, first guess at the structure, which DFT may not use (12 atoms): 13 s on 4 vCPUs (AMD EPYC).", "r²SCAN single point, 2 runs (12 atoms): 5 s (32 k-points) and 11 s (75 k-points, spin-polarised) on 4 vCPUs (Intel Xeon).", "r²SCAN relaxation (12 atoms, 75 k-points, 5 steps): 18 s on 4 vCPUs (Intel Xeon).", "r²SCAN relaxation (12 atoms, 200 k-points, 2 steps): 6 s on 16 vCPUs (Intel Xeon).", "r²SCAN single point with band energies, 3 runs (12 atoms, 75 k-points): from 10 s (bands at 30 k-points) to 16 s (bands at 63 k-points) on 4 vCPUs (Intel Xeon), summing to 39 s.", "r²SCAN+SOC single point with band energies, 2 runs (12 atoms, 32 k-points): 6 s (bands at 13 k-points) and 14 s (with a search for the band edges over many further k-points) on 16 vCPUs (Intel Xeon).", "Together these used 13 vCPU-minutes."]}}